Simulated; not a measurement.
{"formula": "Y2As", "space_group": "Cmcm", "property": "relaxed structure and formation energy", "method": {"name": "r²SCAN+rVV10", "program": "dft", "known_error": "On compounds with a large volume per atom in our tests, it missed measured formation enthalpies by 0.06 eV per atom and volumes by 1.7% on average. Its competing phases and elements may have used any of our builds. Put on one zero, their energies agreed within 0.13 meV per atom in nine of ten, but about one magnetic run in fifty ended in another state."}, "notes": ["A learned potential took the relaxation's first steps, and DFT finished it. No distortion of lower symmetry was looked for, except any that an order of spins or orbitals brings, so the crystal may be unstable against one.", "The hull is built from a list of measured and predicted phases of these elements, in the same method. Most of those were relaxed by a learned potential and then loosely by DFT, which in a few left the potential's cell as it was.", "In our tests the cohesive energies of 22 transition metals missed by 0.4 eV per atom on average, and a compound carries its elements' errors in proportion.", "The states at the Fermi level are averaged over about 0.1 eV.", "A label such as Y1 counts that element's sites, in the structure's order.", "Our list of phases has no other structure of this formula, so none was compared."], "caution": "Some of these results are doubtful; see the notes after them.", "values": {"formation_energy_eV_per_atom": -1.097, "energy_above_hull_meV_per_atom": 124, "cohesive_energy_eV_per_atom": 5.01, "band_gap_eV": 0.0, "states_at_fermi_level_per_eV_per_atom": 0.64, "unenhanced_sommerfeld_coefficient_mJ_per_K2_per_mol_of_atoms": 1.52, "density_g_per_cm3": 5.49, "volume_Å3_per_atom": 25.48, "magnetic_order": "ferromagnetic", "kind_of_order_is_decided_in_this_method": true, "net_moment_μB_per_formula_unit": 0.67, "dimensions_of_bonding": 3, "is_polar": false, "nearest_neighbours_Å": {"Y–As": 2.86}, "neighbours": {"Y1": "4 As at 3.00 Å and 6 Y (2 at 3.01 and 4 at 3.66 Å)", "Y2": "4 As (2 at 2.86 and 2 at 3.16 Å) and 8 Y (4 at 3.66 and 4 at 3.75 Å)", "As": "8 Y (2 at 2.86, 4 at 3.00 and 2 at 3.16 Å)"}, "lowest_mixture_of_other_formulas": [{"formula": "YAs", "space_group": "Fm-3m", "share_of_atoms": 0.667, "formation_energy_eV_per_atom": -1.831, "structure_is_from": "the Materials Project"}, {"formula": "Y", "share_of_atoms": 0.333}], "energy_above_that_mixture_meV_per_atom": 124}, "structure": {"cell": {"a": 3.932, "b": 12.934, "c": 6.012}, "sites": [["Y", "4a", 0, 0, 0], ["Y", "4c", 0, 0.2919, 0.25], ["As", "4c", 0, 0.6316, 0.25]], "relaxed_in": "r²SCAN+rVV10", "before_relaxation": {"source": "a calculated one from the Alexandria database", "space_group": "Cmcm", "cell": {"a": 3.964, "b": 12.879, "c": 6.06}, "sites": [["Y", "4a", 0, 0, 0], ["Y", "4c", 0, 0.2926, 0.25], ["As", "4c", 0, 0.6308, 0.25]]}}, "notes_on_the_results": {"notes": ["Through its 4 As, each Y shares edges with 6 Y, and corners with 16 Y (Y–As–Y 73 to 149°).", "The formation energy is relative to hcp Y (ferromagnetic in r²SCAN+rVV10, unlike the real metal; the moments lower that metal by about 40 meV per Y atom) and grey As.", "DFT often gives a metal weak moments that the real one lacks, so this one's may not be real."]}, "run_times": {"relaxation_and_ground_state": ["The learned potential PET-MAD, first guess at the structure, which DFT may not use (6 atoms): 13 s on 4 vCPUs (AMD EPYC).", "r²SCAN+rVV10 single point, 4 runs (6 atoms): from 14 s (60 k-points, spin-polarised) to 37 s (384 k-points, spin-polarised, light settings) on 4 vCPUs (Intel Xeon), summing to 88 s.", "r²SCAN+rVV10 single point, 13 runs (spin-polarised): from 11 s (6 atoms, 420 k-points, light settings) to 67 s (12 atoms, 192 k-points, light settings) on 16 vCPUs (Intel Xeon), summing to 6.0 min.", "r²SCAN+rVV10 relaxation, 5 runs (spin-polarised): from 17 s (6 atoms, 240 k-points, 6 steps) to 2.1 min (12 atoms, 320 k-points, 5 steps) on 16 vCPUs, summing to 4.2 min.", "r²SCAN+rVV10 single point with band energies (6 atoms, 640 k-points, bands at 256 k-points, spin-polarised): 28 s on 16 vCPUs (Intel Xeon).", "Together these used 3.0 vCPU-hours."]}}